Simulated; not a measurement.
{"formula": "GaAlSb2", "space_group": "I-42d", "property": "doping limits", "method": {"name": "r²SCAN+rVV10 supercells of the charged native defects, at one k-point, corrected for their size, and set against HSE06's band edges", "program": "VASP 6.6.1, with our DFT code for the band edges and the permittivity, and pydefect 0.10.1 for the correction", "known_error": "Where two crystals' limits differed by 0.75 eV or more, the one with the lower value had reached the higher measured carrier density in 26 of 26 p-type pairs, mostly against three oxides, and 36 of 47 n-type ones, and in wide gaps the limits can be too hopeful by 0.7 eV or more."}, "notes": ["The limits are from vacancies of Ga, Al and Sb; interstitial Ga, Al and Sb; the antisites Sb on Ga, Sb on Al, Ga on Sb, Ga on Al and Al on Sb. Net charges are in brackets, with any spin. With its electrons paired, each is taken at its usual charges, or, if it has none, at growing charges of both signs, up to one that is too great for it, and beyond 4 only as far as its ions' full charges lead. Unpaired electrons are tried where one of those states has a level for them. A listed state needn't be the defect's stable one anywhere in the gap, and at a high charge may include carriers that the host traps beside it. The supercell has 48 atoms, and its images lie 11.5 Å apart. There, at one mean-value k-point, away from Γ, VASP relaxed 54 defect structures with PBEsol, and then, with r²SCAN+rVV10, each defect's best at each charge that it held. A relaxation stops, often at its first step in the second functional, once it is predicted to gain under 4 meV more in the first or 8 meV in the second, and that gain is counted. One that runs out of steps may have up to 50 meV left. The size correction (after Kumagai and Oba) uses a static permittivity of 13.4 to 13.5 by axis.", "A limit is the Fermi level at which the first of these native defects costs nothing, and says nothing of whether a dopant dissolves or is shallow.", "The remaining notes are on the crystal's structure and ground state.", "Without spin–orbit coupling, a narrow gap in r²SCAN+rVV10 of a compound of Sb, Te, Hg or Tl can be too wide as well as too narrow.", "With spin–orbit coupling a gap in r²SCAN+rVV10 is usually too narrow, so it needn't be nearer the real one than the gap without."], "caution": "Some of these results are doubtful; see the notes after them.", "structure": {"cell": {"a": 6.141, "c": 12.228}, "sites": [["Ga", "4a", 0, 0, 0], ["Al", "4b", 0, 0, 0.5], ["Sb", "8d", 0.2476, 0.25, 0.125]], "relaxed_in": "r²SCAN+rVV10", "starting_structure": "a calculated one from the Alexandria database"}, "values": {"host_band_gap_eV": 1.42, "p_type_limit_above_valence_band_eV": -0.67, "n_type_limit_below_conduction_band_eV": 0.07, "growth_for_these_limits": "the best for each doping"}, "ground_state": {"method": "r²SCAN+rVV10", "program": "our DFT code", "energy_above_hull_meV_per_atom": 3, "magnetic_order": "none"}, "notes_on_the_results": {"notes": ["Aligned by the mean electrostatic potential, HSE06's valence-band top lies 0.17 eV below r²SCAN+rVV10's, and its conduction-band bottom 0.16 eV above r²SCAN+rVV10's, whose gap is 1.08 eV with the supercell's settings. These values leave out spin–orbit coupling, which narrows the ground state's gap by 0.21 eV. The chemical potentials are bounded by the crystal's competing phases, calculated in our DFT code with r²SCAN+rVV10 at 0 K. Any lower form of its own formula is ignored. These energies put the crystal 3 meV per atom above its competing phases of other formulas, which is within the functional's error, so it is taken as level with them, which narrows the chemical potentials' range or fixes them.", "p-type limit: −0.67 eV, counted from the valence-band top into the gap, and so inside the band. Only with the Fermi level there would Sb on Al (2+) cost nothing. This is with chemical potentials, counted from the elements at 0 K, of 0.00 eV for Ga, −0.06 eV for Al and −0.41 eV for Sb, in equilibrium with elemental Ga, solid AlSb from the Materials Project and solid GaSb from the Materials Project.", "In that growth, with the Fermi level at the valence-band top, the formation energies, in the order in which the donors would pin it, are 1.35 eV for Sb on Al (2+), 1.43 eV for Sb on Ga (2+), 2.47 eV for interstitial Al (3+), 1.01 eV for interstitial Ga (+), 2.09 eV for interstitial Al (2+, spin 1/2), 3.19 eV for the Sb vacancy (3+), 3.28 eV for interstitial Sb (3+), 3.16 eV for the Sb vacancy (2+, spin 1/2), 1.61 eV for interstitial Al (+), 3.41 eV for interstitial Sb (2+, spin 1/2), 1.71 eV for Sb on Al (+, spin 1/2), 1.74 eV for Sb on Ga (+, spin 1/2), 2.54 eV for the Sb vacancy (+) and 3.15 eV for interstitial Sb (+). Where a defect costs more at a greater charge, by these energies it never takes that charge with the Fermi level in the gap. Sb on Al (2+) has 4 Sb at 2.84 Å, where Al had 4 Sb at 2.66 Å.", "n-type limit: 0.07 eV, counted from the conduction-band bottom into the gap. With the Fermi level there, the Al vacancy (3−) and Ga on Sb (2−) cost nothing. By HSE06's edges that is too near the edge to tell whether n-type doping is hindered. This is with chemical potentials, counted from the elements at 0 K, of −0.19 eV for Ga, −0.25 eV for Al and −0.23 eV for Sb, in equilibrium with solid AlSb from the Materials Project and solid GaSb from the Materials Project.", "In that growth, with the Fermi level at the conduction-band bottom, the formation energies, in the order in which the acceptors would pin it, are −0.20 eV for the Al vacancy (3−), −0.13 eV for Ga on Sb (2−), −0.12 eV for the Ga vacancy (3−), 0.48 eV for Al on Sb (2−), 0.53 eV for the Al vacancy (2−, spin 1/2), 0.83 eV for the Sb vacancy (3−), 0.60 eV for the Ga vacancy (2−, spin 1/2), 1.54 eV for the Sb vacancy (4−, spin 1/2), 0.81 eV for Ga on Sb (−, spin 1/2), 1.77 eV for the Sb vacancy (2−, spin 1/2), 2.93 eV for interstitial Sb (3−), 1.37 eV for Al on Sb (−, spin 1/2), 3.15 eV for interstitial Sb (2−, spin 1/2), 2.35 eV for the Sb vacancy (−) and 2.67 eV for interstitial Sb (−). Where a defect costs more at a greater charge, by these energies it never takes that charge with the Fermi level in the gap. Around the Al vacancy (3−), its 4 nearest Sb (at first 2.66 Å away) move about 0.3 Å inwards.", "Interstitial Ga (3+) and interstitial Ga (2+) are left out, since each doesn't hold that charge here, and takes electrons from the valence band or from distant atoms. Ga on Al (2−) and Ga on Al (−) are left out, since each doesn't hold that charge here, and gives electrons to the conduction band or to distant atoms. Whether a defect holds a charge was tested only in PBEsol or r²SCAN, so a state that is left out might be held with the Fermi level between r²SCAN's band edge and HSE06's. Both limits lie beyond r²SCAN's own band edges, so such a state could pin the Fermi level sooner. A hole or an electron in a wide orbital that is made of a band's own states is taken to move with that band's edge from r²SCAN to HSE06. The formation energies above include that change, which is 0.17 eV for the Sb vacancy (2+, spin 1/2), 0.35 eV for interstitial Al (3+), 0.17 eV for interstitial Al (2+, spin 1/2), 0.17 eV for the Sb vacancy (2−, spin 1/2), 0.16 eV for the Sb vacancy (4−, spin 1/2), 0.17 eV for the Ga vacancy (2−, spin 1/2), 0.17 eV for the Al vacancy (2−, spin 1/2), 0.17 eV for Ga on Sb (−, spin 1/2) and 0.17 eV for Al on Sb (−, spin 1/2)."]}, "run_times": {"this_property": ["Our DFT code, r²SCAN single point, 2 runs (8 atoms): 7 s (36 k-points) and 7 s (200 k-points) on 4 vCPUs (AMD EPYC).", "Our DFT code, r²SCAN single point with band energies, 3 runs (8 atoms): from 7 s (75 k-points, bands at 4 k-points) to 10 s (36 k-points, bands at 49 k-points) on 4 vCPUs (AMD EPYC), summing to 25 s.", "Our DFT code, HSE06 single point with band energies (8 atoms, 75 k-points, bands at 5 k-points): 89 s on 16 vCPUs (AMD EPYC).", "Our DFT code, r²SCAN DFPT Γ-point phonons, permittivity and Born charges with their ground state (8 atoms, 5×5×5 k-mesh, 9×9×9 k-mesh for the density and further k-points of its own for the field's response): 80 s on 16 vCPUs (AMD EPYC).", "pydefect, finite-size charge corrections, 84 runs: 2 to 3 s each on 4 vCPUs, summing to 3.0 min.", "Its runs, timed or not, include those on the perfect crystal, and any on an element, but not those behind its hull of competing phases."]}}